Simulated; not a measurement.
{"material": "VNi₂ on GaN(10-10)", "family": "contacts to nitride semiconductors", "design": {"semiconductor": "GaN", "face": "(10-10)", "contact": "VNi2"}, "name": "VNi₂ on GaN(10-10)", "semiconductor": "GaN", "semiconductor_face": "(10-10)", "contact": "VNi2", "contact_structure": "relaxed from COD 1523674", "contact_space_group": "Immm", "spin": "none, so any magnetic order is left out", "terminating_element": null, "segregated_element": null, "method": "Periodic cells of alternating semiconductor and contact, each with two interfaces and its own orientation of the contact, which takes the strain. The learned potential PET-MAD chose each cell's endings and arrangement. Our DFT code then relaxed all but the semiconductor's middle in r²SCAN (PAW, 480 eV). A barrier joins r²SCAN's Fermi level to the bulk's HSE06 band edges through the electrostatic potential in that middle, with spin–orbit coupling in the valence edge. It and the interface energy are means of the cell's two interfaces. The interface energy is against the bulk semiconductor and the strained contact, whose strain energy is the learned potential's, at the chemical potentials given, and against the pure element for any added atoms. A relaxation has settled once its forces are under 0.12 eV/Å and the next step promises under 0.03 eV, or once they are under 0.35 eV/Å and two steps have gained under 0.03 eV.", "check_against_measurements": {"summary": "This method failed its comparison with measurements on such contacts. Against published electron barriers of 13 contacts on GaN and AlN, it was 1.16 eV off (root mean square), though studies of n-type and p-type layers differ by more than that among themselves. Within one study, the difference between two contacts was 1.00 eV off, which is worse than the 0.42 eV of predicting none. AlGaN₂, BN, most compounds and interface energies are unchecked. That comparison came before the search was made to favour stoichiometric faces, and a rerun of most of its cases was still worse than predicting none. The calculated gaps of GaN and AlN are 3.15 and 5.61 eV, against a measured 3.43 (Liu et al., MRS Proceedings) and 6.02 (Physical Review B 82, 075208, 2010). So these values are this method's, and aren't known to be a real contact's.", "properties": {}}, "notes": ["every interface is clean and at 0 K; the search lets the outer 3 to 4 Å of each crystal mix, which for a reactive metal can take up most or all of the contact, as that may be only 11 Å thick", "the search is short and can miss the lowest arrangement, and the barriers have no image lowering or band bending", "the k-mesh is shifted to leave out the zone's centre, so states at a band's very edge aren't sampled; a negative barrier means that the Fermi level lies in the band, and its size is rough", "VASP supplied the band edges' small steps from the k-mesh to the true extrema, and the spin–orbit shift"], "caution": "Some of these results are doubtful; see the notes after them.", "electron_barrier_eV": 0.74, "hole_barrier_eV": 2.41, "hse06_band_gap_eV": 3.15, "interface_energy_J_per_m2": 1.76, "values_are": "means over the cells", "cells_without_a_result": 0, "barrier_standard_error_eV": 0.16, "barrier_standard_error_is": "from the 0.27 eV by which such a contact's cells usually scatter", "chemical_potentials_against_the_elements_eV": {"Ga": -0.65, "N": -0.65, "V": -0.34, "Ni": -0.17}, "cells": [{"contact_face": "(001)", "contact_strains_percent": [-0.6, -5.7], "area_angstrom2": 66.2, "formula": "Ga60N66Ni48V31", "electron_barrier_eV": 0.74, "hole_barrier_eV": 2.41, "interface_energy_J_per_m2": 1.45, "rough_electron_barriers_at_the_semiconductors_upper_and_lower_faces_from_the_field_in_its_middle_eV": [0.46, 1.02], "k_mesh": [4, 4, 1], "largest_force_eV_per_angstrom": 0.063, "relaxation_settled": true, "thickest_mixed_layer_angstrom": 0.7, "contact_atoms": 79, "contact_atoms_over_3.6_angstrom_from_the_semiconductors": 44, "structure_from_the_learned_potential": {"lattice_angstrom": [[6.377, 5.194, 0.0], [-6.377, 5.194, 0.0], [5.562, 0.21, 35.124]], "species": ["Ni", "Ni", "Ni", "Ni", "Ni", "Ni", "Ni", "Ni", "Ni", "Ni", "Ni", "Ni", "Ni", "Ni", "Ni", "Ni", "V", "V", "V", "V", "V", "N", "N", "N", "N", "V", "V", "N", "Ga", "V", "Ga", "N", "Ga", "N", "Ga", "Ga", "N", "N", "Ga", "N", "Ga", "N", "N", "N", "Ga", "Ga", "Ga", "N", "Ga", "N", "Ga", "Ga", "N", "N", "N", "N", "N", "N", "Ga", "Ga", "Ga", "Ga", "Ga", "N", "Ga", "N", "Ga", "N", "Ga", "N", "Ga", "N", "Ga", "N", "Ga", "N", "Ga", "N", "Ga", "N", "Ga", "N", "Ga", "N", "Ga", "N", "Ga", "N", "Ga", "N", "Ga", "N", "Ga", "N", "Ga", "N", "Ga", "N", "Ga", "N", "Ga", "N", "Ga", "N", "Ga", "N", "Ga", "N", "Ga", "N", "Ga", "N", "Ga", "N", "Ga", "N", "Ga", "N", "Ga", "N", "Ga", "N", "Ga", "N", "Ga", "N", "Ga", "N", "Ga", "Ga", "Ga", "N", "N", "N", "N", "Ga", "Ga", "N", "Ga", "N", "Ga", "N", "Ga", "N", "N", "Ga", "N", "V", "N", "Ga", "N", "V", "V", "V", "V", "Ni", "Ni", "Ni", "V", "V", "Ni", "Ni", "Ni", "Ni", "Ni", "Ni", "Ni", "Ni", "Ni", "Ni", "Ni", "Ni", "Ni", "V", "V", "V", "V", "V", "V", "V", "V", "Ni", "Ni", "Ni", "Ni", "Ni", "Ni", "Ni", "Ni", "Ni", "Ni", "Ni", "Ni", "Ni", "Ni", "Ni", "Ni", "V", "V", "V", "V", "V", "V", "V", "V"], "cartesian_positions_angstrom": [[-1.283, 8.221, -15.663], [1.141, 8.96, -15.576], [-2.898, 4.397, -15.478], [2.547, 2.161, -15.536], [1.877, 5.571, -15.373], [-0.525, 5.014, -15.36], [4.338, 6.046, -15.36], [0.314, 1.392, -15.372], [3.441, 4.02, -14.339], [-2.15, 6.437, -14.323], [1.0, 3.522, -14.214], [0.293, 7.119, -14.216], [2.796, 7.629, -14.171], [-1.254, 2.989, -14.164], [-0.372, 9.564, -13.885], [-4.332, 4.809, -13.532], [0.131, 1.31, -12.965], [2.576, 2.198, -12.817], [4.234, 5.734, -12.848], [1.812, 5.557, -12.786], [-0.854, 5.316, -12.768], [3.277, 4.055, -12.445], [-2.243, 6.505, -12.399], [0.301, 6.803, -12.303], [2.995, 7.064, -12.281], [-1.473, 8.204, -12.122], [1.498, 8.139, -12.05], [-4.796, 5.888, -11.998], [0.618, 3.485, -11.772], [-1.877, 2.963, -11.751], [4.85, 5.305, -10.266], [-1.549, 8.456, -10.2], [-1.547, 5.18, -10.174], [1.588, 8.494, -10.163], [-4.745, 5.289, -10.143], [1.619, 5.201, -10.059], [1.525, 3.253, -9.994], [-1.626, 3.18, -9.942], [-3.17, 7.811, -9.266], [-3.131, 5.848, -9.247], [-0.009, 7.802, -9.217], [3.223, 5.826, -9.204], [0.025, 0.617, -9.188], [0.003, 5.855, -9.186], [3.112, 7.758, -9.131], [0.012, 2.542, -9.063], [-3.18, 5.204, -7.372], [3.198, 3.22, -7.4], [3.206, 5.172, -7.352], [0.0, 8.417, -7.38], [0.003, 10.366, -7.345], [-0.002, 5.197, -7.335], [-3.213, 3.242, -7.342], [-0.01, 3.242, -7.29], [-4.775, 5.831, -6.454], [1.606, 5.828, -6.446], [4.787, 5.83, -6.442], [-1.598, 5.834, -6.442], [-1.597, 7.787, -6.445], [1.611, 2.596, -6.427], [1.581, 7.784, -6.42], [-1.611, 2.594, -6.409], [1.597, 5.194, -4.593], [1.6, 3.238, -4.601], [-1.596, 5.198, -4.592], [-1.6, 3.242, -4.592], [4.784, 5.192, -4.592], [-1.594, 8.429, -4.613], [-4.78, 5.199, -4.598], [1.59, 8.435, -4.601], [0.0, 2.599, -3.682], [0.0, 0.642, -3.682], [-3.188, 2.599, -3.682], [3.188, 5.836, -3.682], [3.188, 2.599, -3.682], [-3.188, 5.836, -3.682], [0.0, 7.792, -3.682], [0.0, 5.836, -3.682], [3.188, 5.196, -1.841], [3.188, 3.239, -1.841], [0.0, 5.196, -1.841], [0.0, 3.239, -1.841], [0.0, 0.002, -1.841], [0.0, 8.433, -1.841], [-3.188, 5.196, -1.841], [-3.188, 3.239, -1.841], [1.594, 2.599, -0.92], [-4.783, 5.836, -0.92], [-1.594, 2.599, -0.92], [4.783, 5.836, -0.92], [-1.594, 7.792, -0.92], [-1.594, 5.836, -0.92], [1.594, 7.792, -0.92], [1.594, 5.836, -0.92], [4.783, 5.196, 0.92], [-1.594, 8.433, 0.92], [1.594, 5.196, 0.92], [1.594, 3.239, 0.92], [-4.783, 5.196, 0.92], [1.594, 8.433, 0.92], [-1.594, 5.196, 0.92], [-1.594, 3.239, 0.92], [3.188, 2.599, 1.841], [-3.188, 5.836, 1.841], [0.0, 2.599, 1.841], [0.0, 0.642, 1.841], [0.0, 7.792, 1.841], [0.0, 5.836, 1.841], [-3.188, 2.599, 1.841], [3.188, 5.836, 1.841], [0.0, 0.002, 3.682], [0.0, 8.433, 3.682], [3.188, 5.196, 3.682], [3.188, 3.239, 3.682], [-3.188, 5.196, 3.682], [-3.188, 3.239, 3.682], [0.0, 5.196, 3.682], [0.0, 3.239, 3.682], [-1.584, 7.792, 4.575], [-1.589, 5.834, 4.623], [1.59, 2.587, 4.552], [-4.791, 5.824, 4.62], [1.596, 7.8, 4.596], [1.59, 5.847, 4.607], [-1.596, 2.598, 4.58], [4.785, 5.836, 4.619], [1.592, 5.212, 6.421], [1.577, 3.264, 6.382], [-1.593, 5.188, 6.446], [-4.813, 5.18, 6.452], [4.803, 5.208, 6.453], [-1.558, 8.444, 6.43], [-1.591, 3.236, 6.442], [1.598, 8.416, 6.48], [-3.204, 5.886, 7.27], [3.183, 2.646, 7.21], [0.026, 2.571, 7.29], [3.187, 5.833, 7.354], [3.21, 7.81, 7.38], [-0.006, 0.637, 7.434], [-0.006, 7.8, 7.396], [0.014, 5.816, 7.441], [-3.348, 5.867, 9.15], [3.099, 3.043, 9.127], [0.094, 3.223, 9.129], [3.063, 5.165, 9.174], [-0.021, 8.512, 9.218], [-0.039, 5.121, 9.253], [-3.052, 3.316, 9.271], [-0.116, 0.171, 9.407], [-1.498, 6.06, 9.911], [-1.472, 2.622, 10.06], [1.646, 8.306, 10.108], [-1.656, 8.356, 10.259], [1.618, 2.775, 10.299], [1.66, 5.994, 10.809], [-4.704, 5.615, 10.973], [4.378, 5.651, 10.998], [-2.291, 4.533, 11.08], [-0.57, 6.604, 11.537], [0.211, 4.164, 11.706], [2.643, 4.106, 11.955], [2.923, 7.742, 12.047], [-2.914, 6.813, 12.072], [6.242, 5.371, 12.45], [0.685, 8.398, 12.436], [-1.044, 2.354, 12.451], [-1.67, 8.669, 12.872], [1.352, 2.243, 12.831], [-3.767, 4.676, 13.104], [1.143, 5.847, 13.178], [3.616, 5.955, 13.231], [-1.367, 5.189, 13.253], [-5.332, 5.798, 14.518], [0.207, 3.736, 14.359], [-2.144, 3.098, 14.391], [-2.95, 6.539, 14.459], [2.61, 4.268, 14.438], [-0.478, 7.168, 14.46], [5.173, 5.08, 14.625], [1.918, 7.756, 14.428], [0.311, 9.01, 15.846], [-0.548, 1.853, 15.812], [3.455, 6.34, 15.726], [-3.704, 4.513, 15.701], [1.833, 2.501, 15.8], [-1.331, 5.151, 15.699], [-2.102, 8.37, 15.78], [1.079, 5.722, 15.678], [-5.314, 5.768, 17.112], [0.267, 3.814, 17.01], [-2.14, 3.175, 16.968], [-2.929, 6.433, 17.082], [2.687, 4.42, 17.073], [-0.527, 7.062, 17.053], [5.064, 5.087, 17.146], [1.872, 7.695, 17.01], [1.91, 2.514, 18.461], [1.1, 5.752, 18.198], [-1.362, 5.103, 18.234], [-2.104, 8.323, 18.501], [3.506, 6.445, 18.292], [0.22, 8.981, 18.461], [-0.477, 1.9, 18.376], [-3.805, 4.432, 18.304]]}, "structure_relaxed_in_r2scan": {"lattice_angstrom": [[6.377, 5.194, 0.0], [-6.377, 5.194, 0.0], [5.587, 0.214, 35.109]], "species": ["Ni", "Ni", "Ni", "Ni", "Ni", "Ni", "Ni", "Ni", "Ni", "Ni", "Ni", "Ni", "Ni", "Ni", "Ni", "Ni", "V", "V", "V", "V", "V", "N", "N", "N", "N", "V", "V", "N", "Ga", "V", "Ga", "N", "Ga", "N", "Ga", "Ga", "N", "N", "Ga", "N", "Ga", "N", "N", "N", "Ga", "Ga", "Ga", "N", "Ga", "N", "Ga", "Ga", "N", "N", "N", "N", "N", "N", "Ga", "Ga", "Ga", "Ga", "Ga", "N", "Ga", "N", "Ga", "N", "Ga", "N", "Ga", "N", "Ga", "N", "Ga", "N", "Ga", "N", "Ga", "N", "Ga", "N", "Ga", "N", "Ga", "N", "Ga", "N", "Ga", "N", "Ga", "N", "Ga", "N", "Ga", "N", "Ga", "N", "Ga", "N", "Ga", "N", "Ga", "N", "Ga", "N", "Ga", "N", "Ga", "N", "Ga", "N", "Ga", "N", "Ga", "N", "Ga", "N", "Ga", "N", "Ga", "N", "Ga", "N", "Ga", "N", "Ga", "N", "Ga", "Ga", "Ga", "N", "N", "N", "N", "Ga", "Ga", "N", "Ga", "N", "Ga", "N", "Ga", "N", "N", "Ga", "N", "V", "N", "Ga", "N", "V", "V", "V", "V", "Ni", "Ni", "Ni", "V", "V", "Ni", "Ni", "Ni", "Ni", "Ni", "Ni", "Ni", "Ni", "Ni", "Ni", "Ni", "Ni", "Ni", "V", "V", "V", "V", "V", "V", "V", "V", "Ni", "Ni", "Ni", "Ni", "Ni", "Ni", "Ni", "Ni", "Ni", "Ni", "Ni", "Ni", "Ni", "Ni", "Ni", "Ni", "V", "V", "V", "V", "V", "V", "V", "V"], "cartesian_positions_angstrom": [[-1.299, 8.191, -15.681], [1.14, 8.931, -15.566], [-2.929, 4.409, -15.426], [2.499, 2.158, -15.486], [1.856, 5.587, -15.338], [-0.551, 5.032, -15.345], [4.296, 6.076, -15.342], [0.269, 1.435, -15.354], [3.437, 4.009, -14.32], [-2.16, 6.482, -14.3], [0.964, 3.567, -14.167], [0.284, 7.139, -14.202], [2.789, 7.634, -14.134], [-1.281, 3.026, -14.174], [-0.457, 9.625, -13.947], [-4.476, 4.832, -13.536], [0.088, 1.37, -12.94], [2.589, 2.2, -12.796], [4.206, 5.733, -12.858], [1.784, 5.594, -12.755], [-0.873, 5.297, -12.768], [3.266, 4.062, -12.428], [-2.288, 6.421, -12.37], [0.257, 6.843, -12.317], [2.987, 7.092, -12.258], [-1.447, 8.133, -12.176], [1.48, 8.169, -12.033], [-4.84, 5.927, -11.975], [0.638, 3.502, -11.714], [-1.864, 2.964, -11.754], [4.851, 5.293, -10.287], [-1.547, 8.46, -10.204], [-1.535, 5.187, -10.172], [1.584, 8.509, -10.13], [-4.75, 5.304, -10.142], [1.623, 5.224, -10.074], [1.538, 3.267, -9.957], [-1.626, 3.199, -9.928], [-3.153, 7.824, -9.272], [-3.128, 5.859, -9.242], [-0.02, 7.822, -9.22], [3.229, 5.842, -9.204], [0.022, 0.632, -9.181], [0.008, 5.874, -9.176], [3.114, 7.77, -9.135], [0.006, 2.555, -9.062], [-3.175, 5.212, -7.384], [3.206, 3.23, -7.385], [3.208, 5.18, -7.369], [-0.0, 8.428, -7.359], [0.003, 10.375, -7.355], [0.003, 5.204, -7.347], [-3.208, 3.252, -7.327], [-0.009, 3.252, -7.273], [-4.771, 5.839, -6.45], [1.61, 5.834, -6.441], [4.788, 5.836, -6.436], [-1.595, 5.838, -6.435], [-1.595, 7.79, -6.445], [1.616, 2.602, -6.435], [1.582, 7.79, -6.424], [-1.61, 2.598, -6.411], [1.597, 5.194, -4.602], [1.601, 3.238, -4.593], [-1.596, 5.197, -4.6], [-1.6, 3.242, -4.581], [4.783, 5.192, -4.6], [-1.594, 8.431, -4.601], [-4.78, 5.198, -4.607], [1.591, 8.436, -4.591], [0.0, 2.599, -3.682], [0.0, 0.642, -3.682], [-3.188, 2.599, -3.682], [3.188, 5.836, -3.682], [3.188, 2.599, -3.682], [-3.188, 5.836, -3.682], [0.0, 7.792, -3.682], [0.0, 5.836, -3.682], [3.188, 5.196, -1.841], [3.188, 3.239, -1.841], [0.0, 5.196, -1.841], [0.0, 3.239, -1.841], [0.0, 0.002, -1.841], [0.0, 8.433, -1.841], [-3.188, 5.196, -1.841], [-3.188, 3.239, -1.841], [1.594, 2.599, -0.92], [-4.783, 5.836, -0.92], [-1.594, 2.599, -0.92], [4.783, 5.836, -0.92], [-1.594, 7.792, -0.92], [-1.594, 5.836, -0.92], [1.594, 7.792, -0.92], [1.594, 5.836, -0.92], [4.783, 5.196, 0.92], [-1.594, 8.433, 0.92], [1.594, 5.196, 0.92], [1.594, 3.239, 0.92], [-4.783, 5.196, 0.92], [1.594, 8.433, 0.92], [-1.594, 5.196, 0.92], [-1.594, 3.239, 0.92], [3.188, 2.599, 1.841], [-3.188, 5.836, 1.841], [0.0, 2.599, 1.841], [0.0, 0.642, 1.841], [0.0, 7.792, 1.841], [0.0, 5.836, 1.841], [-3.188, 2.599, 1.841], [3.188, 5.836, 1.841], [0.0, 0.002, 3.682], [0.0, 8.433, 3.682], [3.188, 5.196, 3.682], [3.188, 3.239, 3.682], [-3.188, 5.196, 3.682], [-3.188, 3.239, 3.682], [0.0, 5.196, 3.682], [0.0, 3.239, 3.682], [-1.584, 7.786, 4.587], [-1.591, 5.83, 4.617], [1.59, 2.588, 4.563], [-4.792, 5.825, 4.603], [1.597, 7.794, 4.606], [1.588, 5.844, 4.598], [-1.598, 2.595, 4.591], [4.785, 5.834, 4.605], [1.574, 5.211, 6.436], [1.583, 3.262, 6.375], [-1.589, 5.182, 6.466], [-4.823, 5.169, 6.445], [4.797, 5.198, 6.454], [-1.56, 8.434, 6.428], [-1.589, 3.232, 6.433], [1.603, 8.41, 6.472], [-3.219, 5.872, 7.268], [3.182, 2.619, 7.214], [0.026, 2.565, 7.291], [3.183, 5.831, 7.334], [3.218, 7.804, 7.393], [-0.009, 0.63, 7.406], [0.002, 7.764, 7.394], [-0.0, 5.802, 7.437], [-3.424, 5.764, 9.15], [3.096, 3.064, 9.103], [0.131, 3.228, 9.1], [3.066, 5.161, 9.161], [0.011, 8.491, 9.204], [-0.056, 5.157, 9.347], [-3.011, 3.368, 9.251], [-0.129, 0.17, 9.396], [-1.554, 6.153, 9.908], [-1.404, 2.703, 10.104], [1.68, 8.297, 10.108], [-1.636, 8.304, 10.218], [1.644, 2.788, 10.278], [1.732, 6.042, 10.791], [-4.759, 5.625, 11.011], [4.397, 5.69, 10.94], [-2.256, 4.579, 11.018], [-0.48, 6.616, 11.543], [0.265, 4.194, 11.705], [2.687, 4.119, 11.906], [2.942, 7.78, 12.063], [-2.885, 6.808, 12.039], [6.155, 5.46, 12.452], [0.714, 8.524, 12.382], [-1.02, 2.438, 12.54], [-1.655, 8.655, 12.875], [1.421, 2.294, 12.897], [-3.736, 4.706, 13.108], [1.23, 5.88, 13.156], [3.686, 5.965, 13.176], [-1.34, 5.183, 13.23], [-5.354, 5.765, 14.478], [0.232, 3.789, 14.378], [-2.155, 3.148, 14.424], [-2.928, 6.596, 14.408], [2.647, 4.271, 14.427], [-0.453, 7.195, 14.407], [5.152, 5.044, 14.627], [1.893, 7.806, 14.411], [0.32, 9.033, 15.874], [-0.553, 1.851, 15.777], [3.465, 6.367, 15.696], [-3.707, 4.552, 15.678], [1.815, 2.478, 15.756], [-1.335, 5.195, 15.695], [-2.08, 8.346, 15.801], [1.098, 5.758, 15.669], [-5.311, 5.778, 17.096], [0.272, 3.836, 16.979], [-2.136, 3.201, 16.942], [-2.927, 6.438, 17.088], [2.675, 4.428, 17.035], [-0.511, 7.066, 17.07], [5.048, 5.1, 17.136], [1.876, 7.712, 17.007], [1.908, 2.527, 18.432], [1.098, 5.76, 18.219], [-1.348, 5.113, 18.258], [-2.105, 8.351, 18.476], [3.478, 6.452, 18.282], [0.234, 9.014, 18.473], [-0.48, 1.897, 18.332], [-3.789, 4.444, 18.309]]}}, {"contact_face": "(101)", "contact_strains_percent": [1.5, -6.9], "area_angstrom2": 66.2, "formula": "Ga64N64Ni55V28", "electron_barrier_eV": 0.72, "hole_barrier_eV": 2.44, "interface_energy_J_per_m2": 1.81, "rough_electron_barriers_at_the_semiconductors_upper_and_lower_faces_from_the_field_in_its_middle_eV": [0.77, 0.67], "k_mesh": [4, 4, 1], "largest_force_eV_per_angstrom": 0.087, "relaxation_settled": true, "thickest_mixed_layer_angstrom": 0.5, "contact_atoms": 83, "contact_atoms_over_3.6_angstrom_from_the_semiconductors": 48, "structure_from_the_learned_potential": {"lattice_angstrom": [[6.377, 0.0, 0.0], [0.0, 10.388, 0.0], [-1.732, 0.35, 36.741]], "species": ["Ni", "Ni", "Ni", "Ni", "Ni", "V", "V", "V", "V", "V", "Ni", "Ni", "Ni", "Ni", "Ni", "Ni", "Ni", "Ni", "Ni", "Ni", "Ga", "V", "V", "V", "Ga", "Ga", "Ga", "N", "N", "N", "N", "Ga", "N", "N", "N", "Ga", "Ga", "N", "Ga", "Ga", "Ga", "Ga", "N", "Ga", "N", "N", "N", "Ga", "N", "N", "N", "Ga", "Ga", "Ga", "Ga", "N", "N", "N", "N", "N", "Ga", "Ga", "Ga", "Ga", "Ga", "N", "Ga", "N", "Ga", "N", "Ga", "N", "Ga", "N", "Ga", "N", "Ga", "N", "Ga", "N", "Ga", "N", "Ga", "N", "Ga", "N", "Ga", "N", "Ga", "N", "Ga", "N", "Ga", "N", "Ga", "N", "Ga", "N", "Ga", "N", "Ga", "N", "Ga", "N", "Ga", "N", "Ga", "N", "Ga", "N", "Ga", "N", "Ga", "N", "Ga", "N", "Ga", "N", "Ga", "N", "Ga", "N", "Ga", "N", "Ga", "N", "Ga", "N", "Ga", "Ga", "Ga", "N", "N", "N", "Ga", "N", "Ga", "N", "N", "N", "Ga", "N", "Ga", "Ga", "Ga", "Ga", "N", "Ga", "Ni", "N", "N", "Ni", "N", "Ni", "V", "Ni", "Ni", "V", "V", "V", "V", "Ni", "Ni", "Ni", "Ni", "Ni", "Ni", "Ni", "Ni", "Ni", "Ni", "V", "V", "V", "V", "V", "Ni", "Ni", "Ni", "Ni", "Ni", "Ni", "Ni", "Ni", "Ni", "Ni", "V", "V", "V", "V", "V", "Ni", "Ni", "Ni", "Ni", "Ni", "Ni", "Ni", "Ni", "Ni", "Ni", "V", "V", "V", "V", "V", "Ni", "Ni", "Ni", "Ni", "Ni"], "cartesian_positions_angstrom": [[1.717, 5.318, -16.636], [5.56, 7.425, -16.585], [2.939, 9.525, -16.516], [0.27, 1.305, -16.435], [4.338, 3.183, -16.343], [3.157, 7.202, -15.818], [0.663, 9.256, -15.586], [1.809, 3.062, -15.584], [4.438, 1.006, -15.491], [5.832, 4.996, -15.492], [3.451, 4.967, -14.976], [2.103, 0.748, -14.937], [4.701, 9.204, -14.91], [1.005, 6.782, -14.93], [4.898, 6.901, -14.364], [6.025, 2.639, -14.286], [2.524, 8.719, -13.95], [3.429, 2.649, -13.901], [1.423, 4.467, -13.707], [0.086, 8.368, -13.486], [6.336, 0.361, -13.221], [3.282, 5.962, -12.893], [3.15, 0.484, -12.802], [6.282, 6.015, -12.729], [4.872, 3.248, -12.17], [1.632, 2.692, -12.156], [4.55, 8.437, -12.134], [1.623, 5.79, -11.953], [4.683, 0.2, -11.916], [4.734, 5.389, -11.9], [1.604, 0.705, -11.864], [1.666, 7.95, -11.896], [1.604, 3.218, -10.222], [4.81, 3.21, -10.175], [4.753, 8.415, -10.111], [1.605, 5.148, -10.086], [1.588, 10.397, -10.05], [1.598, 8.445, -10.056], [4.778, 10.372, -10.003], [4.773, 5.162, -9.975], [3.197, 2.578, -9.255], [0.019, 2.58, -9.244], [0.018, 5.823, -9.191], [6.35, 7.782, -9.209], [-0.001, 0.638, -9.17], [3.169, 5.821, -9.168], [3.18, 0.641, -9.155], [3.195, 7.78, -9.165], [3.192, 3.228, -7.404], [0.008, 3.23, -7.4], [6.369, 8.421, -7.368], [0.009, 5.183, -7.328], [6.376, 10.378, -7.32], [3.18, 5.178, -7.317], [3.185, 10.383, -7.314], [3.187, 8.426, -7.342], [4.784, 5.827, -6.439], [4.783, 0.64, -6.429], [1.592, 5.83, -6.427], [1.59, 0.638, -6.426], [4.787, 2.595, -6.454], [1.598, 2.593, -6.451], [1.587, 7.789, -6.43], [4.783, 7.786, -6.424], [4.783, 0.002, -4.586], [4.783, 8.432, -4.599], [4.784, 5.191, -4.589], [4.783, 3.236, -4.616], [1.594, -0.0, -4.584], [1.592, 8.432, -4.601], [1.594, 5.19, -4.583], [1.595, 3.236, -4.615], [3.188, 7.792, -3.682], [3.188, 5.836, -3.682], [3.188, 2.599, -3.682], [3.188, 0.642, -3.682], [6.377, 7.792, -3.682], [6.377, 5.836, -3.682], [6.377, 2.599, -3.682], [6.377, 0.642, -3.682], [6.377, 0.002, -1.841], [6.377, 8.433, -1.841], [6.377, 5.196, -1.841], [6.377, 3.239, -1.841], [3.188, 0.002, -1.841], [3.188, 8.433, -1.841], [3.188, 5.196, -1.841], [3.188, 3.239, -1.841], [4.783, 7.792, -0.92], [4.783, 5.836, -0.92], [4.783, 2.599, -0.92], [4.783, 0.642, -0.92], [1.594, 7.792, -0.92], [1.594, 5.836, -0.92], [1.594, 2.599, -0.92], [1.594, 0.642, -0.92], [1.594, 0.002, 0.92], [1.594, 8.433, 0.92], [1.594, 5.196, 0.92], [1.594, 3.239, 0.92], [4.783, 0.002, 0.92], [4.783, 8.433, 0.92], [4.783, 5.196, 0.92], [4.783, 3.239, 0.92], [6.377, 7.792, 1.841], [6.377, 5.836, 1.841], [6.377, 2.599, 1.841], [6.377, 0.642, 1.841], [3.188, 7.792, 1.841], [3.188, 5.836, 1.841], [3.188, 2.599, 1.841], [3.188, 0.642, 1.841], [3.188, 0.002, 3.682], [3.188, 8.433, 3.682], [3.188, 5.196, 3.682], [3.188, 3.239, 3.682], [6.377, 0.002, 3.682], [6.377, 8.433, 3.682], [6.377, 5.196, 3.682], [6.377, 3.239, 3.682], [1.607, 7.782, 4.559], [1.59, 5.832, 4.598], [1.593, 2.606, 4.607], [1.585, 0.652, 4.579], [4.77, 7.792, 4.571], [4.786, 5.84, 4.607], [4.798, 2.583, 4.594], [4.776, 0.626, 4.633], [1.598, 5.171, 6.414], [1.538, 10.419, 6.394], [4.791, 5.173, 6.427], [4.856, 3.231, 6.442], [1.626, 8.456, 6.422], [4.749, 8.448, 6.446], [4.748, 10.406, 6.51], [1.613, 3.231, 6.501], [0.008, 7.794, 7.087], [0.012, 5.908, 7.296], [3.183, 5.802, 7.302], [3.11, 0.654, 7.335], [3.258, 2.579, 7.333], [6.355, 0.615, 7.398], [3.186, 7.774, 7.425], [0.028, 2.554, 7.448], [3.092, 5.103, 9.106], [2.424, 0.163, 9.108], [3.738, 3.201, 9.118], [0.055, 5.878, 9.234], [0.054, 10.365, 9.259], [0.129, 2.96, 9.388], [4.972, 9.184, 9.704], [3.2, 8.319, 9.708], [1.359, 7.59, 9.741], [1.17, 4.219, 10.353], [5.012, 3.67, 10.358], [3.182, 2.012, 10.486], [4.546, 6.227, 10.587], [6.184, 8.159, 10.712], [0.785, 1.785, 10.682], [2.134, 6.469, 11.001], [4.172, 10.208, 11.008], [1.63, 9.93, 11.501], [0.06, 5.811, 11.996], [5.179, 1.698, 11.949], [3.747, 8.009, 12.078], [2.707, 3.818, 12.041], [0.374, 3.447, 12.665], [5.627, 9.68, 12.73], [2.794, 1.43, 12.728], [4.087, 5.648, 12.831], [1.398, 7.813, 12.855], [0.611, 1.181, 13.489], [4.463, 3.368, 13.482], [5.584, 7.45, 13.586], [3.083, 9.619, 13.588], [1.832, 5.428, 13.578], [3.279, 7.301, 14.456], [5.936, 5.144, 14.408], [4.647, 1.024, 14.363], [0.787, 9.361, 14.582], [2.132, 3.102, 14.404], [4.815, 9.125, 15.262], [0.999, 7.027, 15.299], [6.189, 2.828, 15.176], [2.316, 0.807, 15.248], [3.626, 4.949, 15.223], [1.323, 4.729, 16.061], [3.876, 2.656, 16.036], [2.534, 8.899, 16.154], [5.109, 6.816, 16.082], [-0.01, 0.599, 16.104], [2.833, 6.575, 16.902], [5.426, 4.51, 16.873], [4.065, 0.398, 16.94], [0.218, 8.708, 16.959], [1.548, 2.452, 16.908], [4.314, 8.476, 17.742], [0.546, 6.37, 17.737], [5.595, 2.23, 17.742], [1.737, 0.17, 17.781], [3.102, 4.257, 17.679], [0.81, 4.063, 18.568], [3.27, 2.002, 18.593], [2.035, 8.228, 18.546], [4.61, 6.158, 18.54], [5.805, 10.369, 18.637], [2.385, 5.856, 19.401], [4.82, 3.916, 19.38], [3.54, 10.129, 19.446], [6.086, 8.051, 19.373], [0.974, 1.836, 19.454]]}, "structure_relaxed_in_r2scan": {"lattice_angstrom": [[6.377, 0.0, 0.0], [0.0, 10.388, 0.0], [-1.744, 0.34, 36.738]], "species": ["Ni", "Ni", "Ni", "Ni", "Ni", "V", "V", "V", "V", "V", "Ni", "Ni", "Ni", "Ni", "Ni", "Ni", "Ni", "Ni", "Ni", "Ni", "Ga", "V", "V", "V", "Ga", "Ga", "Ga", "N", "N", "N", "N", "Ga", "N", "N", "N", "Ga", "Ga", "N", "Ga", "Ga", "Ga", "Ga", "N", "Ga", "N", "N", "N", "Ga", "N", "N", "N", "Ga", "Ga", "Ga", "Ga", "N", "N", "N", "N", "N", "Ga", "Ga", "Ga", "Ga", "Ga", "N", "Ga", "N", "Ga", "N", "Ga", "N", "Ga", "N", "Ga", "N", "Ga", "N", "Ga", "N", "Ga", "N", "Ga", "N", "Ga", "N", "Ga", "N", "Ga", "N", "Ga", "N", "Ga", "N", "Ga", "N", "Ga", "N", "Ga", "N", "Ga", "N", "Ga", "N", "Ga", "N", "Ga", "N", "Ga", "N", "Ga", "N", "Ga", "N", "Ga", "N", "Ga", "N", "Ga", "N", "Ga", "N", "Ga", "N", "Ga", "N", "Ga", "N", "Ga", "Ga", "Ga", "N", "N", "N", "Ga", "N", "Ga", "N", "N", "N", "Ga", "N", "Ga", "Ga", "Ga", "Ga", "N", "Ga", "Ni", "N", "N", "Ni", "N", "Ni", "V", "Ni", "Ni", "V", "V", "V", "V", "Ni", "Ni", "Ni", "Ni", "Ni", "Ni", "Ni", "Ni", "Ni", "Ni", "V", "V", "V", "V", "V", "Ni", "Ni", "Ni", "Ni", "Ni", "Ni", "Ni", "Ni", "Ni", "Ni", "V", "V", "V", "V", "V", "Ni", "Ni", "Ni", "Ni", "Ni", "Ni", "Ni", "Ni", "Ni", "Ni", "V", "V", "V", "V", "V", "Ni", "Ni", "Ni", "Ni", "Ni"], "cartesian_positions_angstrom": [[1.72, 5.316, -16.605], [5.563, 7.424, -16.582], [2.94, 9.51, -16.505], [0.275, 1.305, -16.399], [4.353, 3.179, -16.324], [3.159, 7.203, -15.786], [0.662, 9.255, -15.568], [1.801, 3.068, -15.528], [4.446, 0.968, -15.47], [5.843, 4.961, -15.476], [3.453, 4.955, -14.937], [2.094, 0.743, -14.921], [4.689, 9.196, -14.864], [1.015, 6.797, -14.916], [4.93, 6.867, -14.362], [6.024, 2.616, -14.295], [2.505, 8.739, -13.924], [3.446, 2.613, -13.894], [1.439, 4.484, -13.655], [0.074, 8.372, -13.45], [6.321, 0.358, -13.236], [3.279, 6.021, -12.906], [3.158, 0.508, -12.783], [6.306, 6.074, -12.698], [4.889, 3.279, -12.209], [1.621, 2.688, -12.181], [4.522, 8.441, -12.147], [1.637, 5.804, -11.932], [4.697, 0.227, -11.911], [4.748, 5.42, -11.922], [1.604, 0.712, -11.856], [1.678, 7.97, -11.884], [1.606, 3.226, -10.216], [4.811, 3.227, -10.185], [4.744, 8.426, -10.102], [1.606, 5.151, -10.087], [1.588, 10.41, -10.054], [1.599, 8.462, -10.037], [4.778, 10.373, -10.009], [4.773, 5.168, -9.992], [3.202, 2.59, -9.274], [0.017, 2.594, -9.26], [0.015, 5.836, -9.192], [6.346, 7.794, -9.221], [-0.003, 0.651, -9.165], [3.172, 5.832, -9.167], [3.183, 0.652, -9.15], [3.193, 7.791, -9.163], [3.192, 3.233, -7.404], [0.008, 3.236, -7.399], [6.367, 8.427, -7.362], [0.007, 5.19, -7.342], [6.376, 10.384, -7.331], [3.182, 5.183, -7.329], [3.185, 10.389, -7.323], [3.186, 8.432, -7.328], [4.785, 5.83, -6.437], [4.784, 0.644, -6.426], [1.592, 5.834, -6.428], [1.59, 0.642, -6.425], [4.787, 2.598, -6.464], [1.598, 2.597, -6.461], [1.585, 7.792, -6.435], [4.783, 7.79, -6.428], [4.783, 0.002, -4.591], [4.784, 8.434, -4.594], [4.784, 5.191, -4.594], [4.783, 3.236, -4.615], [1.593, 0.001, -4.589], [1.592, 8.433, -4.597], [1.593, 5.191, -4.59], [1.595, 3.236, -4.614], [3.188, 7.792, -3.682], [3.188, 5.836, -3.682], [3.188, 2.599, -3.682], [3.188, 0.642, -3.682], [6.377, 7.792, -3.682], [6.377, 5.836, -3.682], [6.377, 2.599, -3.682], [6.377, 0.642, -3.682], [6.377, 0.002, -1.841], [6.377, 8.433, -1.841], [6.377, 5.196, -1.841], [6.377, 3.239, -1.841], [3.188, 0.002, -1.841], [3.188, 8.433, -1.841], [3.188, 5.196, -1.841], [3.188, 3.239, -1.841], [4.783, 7.792, -0.92], [4.783, 5.836, -0.92], [4.783, 2.599, -0.92], [4.783, 0.642, -0.92], [1.594, 7.792, -0.92], [1.594, 5.836, -0.92], [1.594, 2.599, -0.92], [1.594, 0.642, -0.92], [1.594, 0.002, 0.92], [1.594, 8.433, 0.92], [1.594, 5.196, 0.92], [1.594, 3.239, 0.92], [4.783, 0.002, 0.92], [4.783, 8.433, 0.92], [4.783, 5.196, 0.92], [4.783, 3.239, 0.92], [6.377, 7.792, 1.841], [6.377, 5.836, 1.841], [6.377, 2.599, 1.841], [6.377, 0.642, 1.841], [3.188, 7.792, 1.841], [3.188, 5.836, 1.841], [3.188, 2.599, 1.841], [3.188, 0.642, 1.841], [3.188, 0.002, 3.682], [3.188, 8.433, 3.682], [3.188, 5.196, 3.682], [3.188, 3.239, 3.682], [6.377, 0.002, 3.682], [6.377, 8.433, 3.682], [6.377, 5.196, 3.682], [6.377, 3.239, 3.682], [1.604, 7.78, 4.57], [1.591, 5.831, 4.587], [1.593, 2.606, 4.616], [1.585, 0.654, 4.567], [4.772, 7.791, 4.585], [4.786, 5.84, 4.598], [4.796, 2.582, 4.601], [4.775, 0.627, 4.622], [1.597, 5.173, 6.421], [1.537, 10.417, 6.394], [4.795, 5.18, 6.437], [4.858, 3.234, 6.437], [1.621, 8.456, 6.41], [4.755, 8.447, 6.445], [4.737, 10.401, 6.513], [1.613, 3.232, 6.494], [0.012, 7.797, 7.128], [0.017, 5.904, 7.3], [3.184, 5.815, 7.287], [3.103, 0.668, 7.321], [3.261, 2.589, 7.348], [6.348, 0.605, 7.38], [3.182, 7.784, 7.43], [0.028, 2.544, 7.442], [3.116, 5.114, 9.1], [2.397, 0.177, 9.109], [3.717, 3.225, 9.127], [0.088, 5.862, 9.249], [0.047, 10.329, 9.243], [0.116, 2.952, 9.366], [4.932, 9.222, 9.704], [3.194, 8.355, 9.703], [1.367, 7.605, 9.714], [1.204, 4.185, 10.339], [5.058, 3.674, 10.368], [3.122, 2.071, 10.461], [4.551, 6.248, 10.556], [6.179, 8.179, 10.694], [0.76, 1.73, 10.649], [2.14, 6.497, 10.974], [4.139, 10.259, 10.994], [1.527, 9.928, 11.543], [0.081, 5.776, 11.946], [5.156, 1.712, 11.929], [3.787, 8.011, 12.071], [2.728, 3.841, 12.052], [0.384, 3.43, 12.658], [5.578, 9.73, 12.731], [2.792, 1.438, 12.705], [4.11, 5.653, 12.809], [1.447, 7.779, 12.846], [0.626, 1.197, 13.471], [4.482, 3.393, 13.462], [5.62, 7.466, 13.522], [3.08, 9.622, 13.573], [1.86, 5.444, 13.54], [3.33, 7.291, 14.452], [5.966, 5.164, 14.383], [4.638, 1.045, 14.347], [0.796, 9.373, 14.523], [2.152, 3.123, 14.385], [4.838, 9.122, 15.248], [1.024, 7.035, 15.286], [6.198, 2.841, 15.166], [2.303, 0.824, 15.251], [3.647, 4.955, 15.218], [1.333, 4.726, 16.056], [3.882, 2.66, 16.035], [2.547, 8.906, 16.132], [5.132, 6.82, 16.062], [-0.013, 0.601, 16.082], [2.852, 6.573, 16.911], [5.428, 4.512, 16.872], [4.059, 0.388, 16.939], [0.232, 8.704, 16.948], [1.552, 2.456, 16.912], [4.333, 8.454, 17.73], [0.544, 6.358, 17.734], [5.597, 2.216, 17.746], [1.719, 0.178, 17.79], [3.091, 4.257, 17.694], [0.8, 4.04, 18.609], [3.262, 1.991, 18.611], [2.036, 8.227, 18.547], [4.605, 6.138, 18.574], [5.797, 10.351, 18.644], [2.373, 5.836, 19.43], [4.82, 3.887, 19.377], [3.542, 10.106, 19.458], [6.088, 8.039, 19.378], [0.963, 1.82, 19.482]]}}, {"contact_face": "(013)", "contact_strains_percent": [3.8, -1.9], "area_angstrom2": 66.2, "formula": "Ga55N56Ni54V28", "electron_barrier_eV": 0.77, "hole_barrier_eV": 2.38, "interface_energy_J_per_m2": 2.03, "rough_electron_barriers_at_the_semiconductors_upper_and_lower_faces_from_the_field_in_its_middle_eV": [0.89, 0.65], "k_mesh": [6, 2, 1], "largest_force_eV_per_angstrom": 0.056, "relaxation_settled": true, "thickest_mixed_layer_angstrom": 0.6, "contact_atoms": 82, "contact_atoms_over_3.6_angstrom_from_the_semiconductors": 48, "structure_from_the_learned_potential": {"lattice_angstrom": [[0.0, 5.194, 0.0], [-12.754, 0.0, 0.0], [4.764, -1.503, 33.582]], "species": ["V", "V", "Ni", "Ni", "Ni", "Ni", "Ni", "Ni", "V", "Ni", "V", "Ni", "V", "Ni", "V", "Ni", "Ni", "Ni", "Ni", "Ni", "Ni", "V", "V", "N", "Ga", "N", "N", "N", "Ga", "Ga", "Ga", "Ga", "Ga", "N", "Ga", "Ga", "N", "N", "N", "N", "N", "N", "N", "Ga", "Ga", "Ga", "Ga", "Ga", "N", "Ga", "N", "Ga", "N", "Ga", "N", "Ga", "N", "Ga", "N", "Ga", "N", "Ga", "N", "Ga", "N", "Ga", "N", "Ga", "N", "Ga", "N", "Ga", "N", "Ga", "N", "Ga", "N", "Ga", "N", "Ga", "N", "Ga", "N", "Ga", "N", "Ga", "N", "Ga", "N", "Ga", "N", "Ga", "N", "Ga", "N", "Ga", "N", "Ga", "N", "Ga", "N", "Ga", "N", "Ga", "N", "Ga", "N", "Ga", "N", "Ga", "N", "Ga", "Ga", "Ga", "Ga", "N", "N", "N", "N", "N", "N", "Ga", "N", "Ga", "N", "Ga", "Ga", "Ga", "Ga", "V", "N", "N", "N", "Ga", "N", "V", "Ni", "Ni", "V", "Ni", "Ni", "Ni", "Ni", "Ni", "V", "Ni", "Ni", "Ni", "V", "V", "Ni", "V", "Ni", "Ni", "Ni", "V", "Ni", "Ni", "Ni", "Ni", "Ni", "V", "V", "V", "V", "Ni", "Ni", "Ni", "Ni", "Ni", "Ni", "Ni", "Ni", "V", "V", "V", "V", "Ni", "Ni", "Ni", "Ni", "Ni", "Ni", "Ni", "Ni", "V", "V", "V", "V", "Ni", "Ni", "Ni", "Ni"], "cartesian_positions_angstrom": [[-10.976, 1.213, -12.872], [-10.94, 3.853, -12.855], [-8.808, 5.167, -12.785], [-8.795, 2.518, -12.787], [-0.282, 2.556, -12.806], [-2.503, 1.201, -12.768], [-0.356, 5.163, -12.808], [-2.485, 3.869, -12.759], [-4.617, 5.157, -12.774], [-6.697, 3.828, -12.758], [-4.625, 2.561, -12.734], [-6.694, 1.244, -12.663], [-1.809, 2.507, -11.022], [-10.405, 2.49, -10.984], [-8.238, 3.874, -10.867], [-12.403, 3.915, -10.819], [-10.338, 5.147, -10.812], [-6.137, 4.986, -10.713], [-4.076, 3.828, -10.712], [-12.464, 1.248, -10.711], [-4.026, 1.254, -10.592], [-1.849, 5.081, -10.441], [-8.115, 1.207, -10.391], [-0.242, 5.161, -9.424], [-6.108, 2.852, -9.424], [-9.084, 5.059, -9.366], [-3.293, 5.176, -9.312], [-6.567, 0.939, -9.286], [-0.315, 2.713, -9.014], [-9.533, 2.978, -8.982], [-3.034, 2.768, -8.957], [-6.385, 0.084, -7.497], [-0.013, 5.136, -7.432], [-6.338, 3.318, -7.458], [-9.503, 5.214, -7.378], [-3.23, 5.169, -7.345], [-0.011, 3.188, -7.231], [-9.583, 3.266, -7.165], [-3.19, 3.225, -7.159], [-11.157, 0.614, -6.544], [-1.592, 0.608, -6.484], [-4.813, 0.665, -6.482], [-7.945, 0.683, -6.47], [-7.893, 2.632, -6.45], [-4.842, 2.614, -6.416], [-11.168, 2.553, -6.374], [-1.601, 2.545, -6.326], [-4.794, 0.008, -4.61], [-4.794, 3.246, -4.593], [-1.595, -0.008, -4.592], [-1.59, 3.239, -4.554], [-11.157, -0.009, -4.61], [-11.166, 3.231, -4.582], [-7.961, 0.013, -4.609], [-7.957, 3.248, -4.611], [-6.377, 2.599, -3.682], [-6.377, 0.642, -3.682], [-3.188, 2.599, -3.682], [-3.188, 0.642, -3.682], [0.0, 2.599, -3.682], [0.0, 0.642, -3.682], [-9.565, 2.599, -3.682], [-9.565, 0.642, -3.682], [-3.188, 0.002, -1.841], [-3.188, 3.239, -1.841], [0.0, 0.002, -1.841], [0.0, 3.239, -1.841], [-9.565, 0.002, -1.841], [-9.565, 3.239, -1.841], [-6.377, 0.002, -1.841], [-6.377, 3.239, -1.841], [-4.783, 2.599, -0.92], [-4.783, 0.642, -0.92], [-1.594, 2.599, -0.92], [-1.594, 0.642, -0.92], [-11.16, 2.599, -0.92], [-11.16, 0.642, -0.92], [-7.971, 2.599, -0.92], [-7.971, 0.642, -0.92], [-1.594, 0.002, 0.92], [-1.594, 3.239, 0.92], [-11.16, 0.002, 0.92], [-11.16, 3.239, 0.92], [-7.971, 0.002, 0.92], [-7.971, 3.239, 0.92], [-4.783, 0.002, 0.92], [-4.783, 3.239, 0.92], [-3.188, 2.599, 1.841], [-3.188, 0.642, 1.841], [0.0, 2.599, 1.841], [0.0, 0.642, 1.841], [-9.565, 2.599, 1.841], [-9.565, 0.642, 1.841], [-6.377, 2.599, 1.841], [-6.377, 0.642, 1.841], [0.0, 0.002, 3.682], [0.0, 3.239, 3.682], [-9.565, 0.002, 3.682], [-9.565, 3.239, 3.682], [-6.377, 0.002, 3.682], [-6.377, 3.239, 3.682], [-3.188, 0.002, 3.682], [-3.188, 3.239, 3.682], [-1.6, 2.602, 4.591], [-1.611, 0.649, 4.581], [-11.157, 2.6, 4.59], [-11.15, 0.656, 4.531], [-7.973, 2.601, 4.607], [-7.967, 0.641, 4.613], [-4.775, 2.606, 4.626], [-4.781, 0.641, 4.634], [-11.132, 5.185, 6.302], [-1.658, 5.203, 6.398], [-7.978, 5.198, 6.431], [-4.739, 5.208, 6.469], [-1.608, 3.258, 6.449], [-7.973, 3.233, 6.479], [-4.758, 3.246, 6.519], [-11.157, 3.244, 6.48], [-12.738, 0.673, 7.064], [-9.603, 0.675, 7.277], [-0.025, 2.601, 7.318], [-6.354, 0.647, 7.387], [-6.371, 2.622, 7.398], [-3.18, 0.682, 7.428], [-3.147, 2.643, 7.48], [-9.567, 2.629, 7.508], [-12.675, 0.265, 8.857], [-9.81, 4.916, 8.936], [-6.526, 5.185, 9.154], [-6.476, 3.345, 9.227], [-2.831, 3.43, 9.274], [-0.249, 2.367, 9.332], [-3.254, 0.157, 9.356], [-7.951, 0.812, 9.744], [-1.2, 3.685, 10.335], [-11.557, 2.344, 10.574], [-5.079, 3.597, 10.591], [-7.247, 2.289, 10.617], [-3.113, 2.206, 10.673], [-5.1, 0.948, 10.72], [-11.511, 4.907, 10.723], [-9.434, 3.517, 10.731], [-9.452, 1.1, 10.785], [-0.989, 1.16, 10.821], [-2.439, 3.617, 12.606], [-0.327, 4.916, 12.642], [-6.65, 3.664, 12.626], [-4.53, 4.931, 12.678], [-10.934, 1.044, 12.704], [-2.463, 1.018, 12.684], [-10.897, 3.624, 12.713], [-6.645, 1.054, 12.673], [-8.792, 4.927, 12.718], [-0.299, 2.374, 12.685], [-4.562, 2.357, 12.715], [-8.747, 2.368, 12.723], [-6.024, 2.351, 14.688], [-12.392, 3.642, 14.716], [-6.006, 4.934, 14.675], [-12.406, 1.038, 14.696], [-1.767, 2.335, 14.698], [-8.134, 3.648, 14.698], [-1.761, 4.92, 14.7], [-8.14, 1.038, 14.709], [-10.266, 2.336, 14.73], [-3.878, 3.635, 14.711], [-10.273, 4.94, 14.732], [-3.891, 1.038, 14.729], [-3.236, 2.341, 16.747], [-9.627, 3.639, 16.744], [-3.237, 4.927, 16.745], [-9.631, 1.04, 16.754], [-11.754, 2.334, 16.748], [-5.367, 3.635, 16.721], [-11.757, 4.94, 16.749], [-5.368, 1.043, 16.722], [-7.508, 2.339, 16.718], [-1.118, 3.633, 16.749], [-7.501, 4.935, 16.719], [-1.12, 1.037, 16.741], [-0.477, 2.334, 18.782], [-6.865, 3.632, 18.723], [-0.487, 4.937, 18.793], [-6.856, 1.043, 18.722], [-8.995, 2.347, 18.762], [-2.59, 3.636, 18.801], [-8.993, 4.938, 18.763], [-2.602, 1.025, 18.781], [-4.714, 2.34, 18.767], [-11.121, 3.633, 18.768], [-4.726, 4.929, 18.753], [-11.118, 1.037, 18.819]]}, "structure_relaxed_in_r2scan": {"lattice_angstrom": [[0.0, 5.194, 0.0], [-12.754, 0.0, 0.0], [4.698, -1.514, 33.574]], "species": ["V", "V", "Ni", "Ni", "Ni", "Ni", "Ni", "Ni", "V", "Ni", "V", "Ni", "V", "Ni", "V", "Ni", "Ni", "Ni", "Ni", "Ni", "Ni", "V", "V", "N", "Ga", "N", "N", "N", "Ga", "Ga", "Ga", "Ga", "Ga", "N", "Ga", "Ga", "N", "N", "N", "N", "N", "N", "N", "Ga", "Ga", "Ga", "Ga", "Ga", "N", "Ga", "N", "Ga", "N", "Ga", "N", "Ga", "N", "Ga", "N", "Ga", "N", "Ga", "N", "Ga", "N", "Ga", "N", "Ga", "N", "Ga", "N", "Ga", "N", "Ga", "N", "Ga", "N", "Ga", "N", "Ga", "N", "Ga", "N", "Ga", "N", "Ga", "N", "Ga", "N", "Ga", "N", "Ga", "N", "Ga", "N", "Ga", "N", "Ga", "N", "Ga", "N", "Ga", "N", "Ga", "N", "Ga", "N", "Ga", "N", "Ga", "N", "Ga", "Ga", "Ga", "Ga", "N", "N", "N", "N", "N", "N", "Ga", "N", "Ga", "N", "Ga", "Ga", "Ga", "Ga", "V", "N", "N", "N", "Ga", "N", "V", "Ni", "Ni", "V", "Ni", "Ni", "Ni", "Ni", "Ni", "V", "Ni", "Ni", "Ni", "V", "V", "Ni", "V", "Ni", "Ni", "Ni", "V", "Ni", "Ni", "Ni", "Ni", "Ni", "V", "V", "V", "V", "Ni", "Ni", "Ni", "Ni", "Ni", "Ni", "Ni", "Ni", "V", "V", "V", "V", "Ni", "Ni", "Ni", "Ni", "Ni", "Ni", "Ni", "Ni", "V", "V", "V", "V", "Ni", "Ni", "Ni", "Ni"], "cartesian_positions_angstrom": [[-10.954, 1.219, -12.886], [-10.922, 3.843, -12.871], [-8.803, 5.176, -12.784], [-8.779, 2.524, -12.767], [-0.268, 2.562, -12.783], [-2.488, 1.199, -12.743], [-0.34, 5.159, -12.8], [-2.474, 3.895, -12.722], [-4.612, 5.149, -12.789], [-6.69, 3.804, -12.753], [-4.619, 2.556, -12.718], [-6.687, 1.232, -12.656], [-1.795, 2.513, -11.015], [-10.406, 2.493, -10.987], [-8.224, 3.893, -10.861], [-12.414, 3.924, -10.785], [-10.324, 5.147, -10.841], [-6.132, 4.99, -10.716], [-4.062, 3.833, -10.704], [-12.468, 1.248, -10.698], [-3.975, 1.252, -10.614], [-1.865, 5.108, -10.442], [-8.118, 1.205, -10.384], [-0.23, 5.172, -9.426], [-6.071, 2.838, -9.427], [-9.091, 5.092, -9.349], [-3.287, 5.195, -9.284], [-6.545, 0.929, -9.287], [-0.367, 2.697, -8.998], [-9.606, 3.028, -8.999], [-3.026, 2.759, -8.952], [-6.386, 0.092, -7.502], [-0.012, 5.14, -7.436], [-6.342, 3.329, -7.446], [-9.5, 5.227, -7.378], [-3.232, 5.167, -7.339], [-0.018, 3.2, -7.216], [-9.583, 3.281, -7.156], [-3.19, 3.226, -7.142], [-11.161, 0.626, -6.532], [-1.591, 0.612, -6.475], [-4.814, 0.672, -6.472], [-7.941, 0.69, -6.459], [-7.896, 2.639, -6.462], [-4.848, 2.621, -6.418], [-11.167, 2.564, -6.377], [-1.604, 2.55, -6.318], [-4.796, 0.009, -4.617], [-4.793, 3.249, -4.581], [-1.594, -0.008, -4.598], [-1.591, 3.242, -4.54], [-11.156, -0.006, -4.621], [-11.167, 3.236, -4.57], [-7.961, 0.011, -4.617], [-7.957, 3.249, -4.605], [-6.377, 2.599, -3.682], [-6.377, 0.642, -3.682], [-3.188, 2.599, -3.682], [-3.188, 0.642, -3.682], [0.0, 2.599, -3.682], [0.0, 0.642, -3.682], [-9.565, 2.599, -3.682], [-9.565, 0.642, -3.682], [-3.188, 0.002, -1.841], [-3.188, 3.239, -1.841], [0.0, 0.002, -1.841], [0.0, 3.239, -1.841], [-9.565, 0.002, -1.841], [-9.565, 3.239, -1.841], [-6.377, 0.002, -1.841], [-6.377, 3.239, -1.841], [-4.783, 2.599, -0.92], [-4.783, 0.642, -0.92], [-1.594, 2.599, -0.92], [-1.594, 0.642, -0.92], [-11.16, 2.599, -0.92], [-11.16, 0.642, -0.92], [-7.971, 2.599, -0.92], [-7.971, 0.642, -0.92], [-1.594, 0.002, 0.92], [-1.594, 3.239, 0.92], [-11.16, 0.002, 0.92], [-11.16, 3.239, 0.92], [-7.971, 0.002, 0.92], [-7.971, 3.239, 0.92], [-4.783, 0.002, 0.92], [-4.783, 3.239, 0.92], [-3.188, 2.599, 1.841], [-3.188, 0.642, 1.841], [0.0, 2.599, 1.841], [0.0, 0.642, 1.841], [-9.565, 2.599, 1.841], [-9.565, 0.642, 1.841], [-6.377, 2.599, 1.841], [-6.377, 0.642, 1.841], [0.0, 0.002, 3.682], [0.0, 3.239, 3.682], [-9.565, 0.002, 3.682], [-9.565, 3.239, 3.682], [-6.377, 0.002, 3.682], [-6.377, 3.239, 3.682], [-3.188, 0.002, 3.682], [-3.188, 3.239, 3.682], [-1.599, 2.599, 4.6], [-1.61, 0.649, 4.572], [-11.155, 2.603, 4.602], [-11.149, 0.661, 4.519], [-7.973, 2.604, 4.615], [-7.967, 0.646, 4.6], [-4.774, 2.609, 4.635], [-4.78, 0.646, 4.622], [-11.121, 5.199, 6.306], [-1.649, 5.204, 6.405], [-7.97, 5.211, 6.436], [-4.734, 5.22, 6.475], [-1.602, 3.261, 6.441], [-7.957, 3.25, 6.458], [-4.741, 3.259, 6.508], [-11.15, 3.256, 6.462], [-12.733, 0.677, 7.055], [-9.592, 0.69, 7.282], [-0.012, 2.602, 7.314], [-6.348, 0.667, 7.368], [-6.361, 2.635, 7.39], [-3.167, 0.685, 7.419], [-3.136, 2.642, 7.483], [-9.547, 2.652, 7.512], [-12.614, 0.297, 8.869], [-9.82, 4.881, 8.932], [-6.521, 5.198, 9.16], [-6.47, 3.372, 9.21], [-2.833, 3.4, 9.285], [-0.213, 2.376, 9.315], [-3.285, 0.124, 9.354], [-7.961, 0.814, 9.743], [-1.186, 3.65, 10.345], [-11.564, 2.323, 10.626], [-5.088, 3.564, 10.598], [-7.273, 2.306, 10.599], [-3.119, 2.182, 10.665], [-5.093, 0.904, 10.726], [-11.508, 4.902, 10.744], [-9.417, 3.492, 10.718], [-9.45, 1.034, 10.82], [-0.99, 1.162, 10.818], [-2.444, 3.592, 12.609], [-0.338, 4.912, 12.627], [-6.661, 3.644, 12.63], [-4.544, 4.9, 12.685], [-10.95, 1.015, 12.741], [-2.474, 0.98, 12.679], [-10.917, 3.608, 12.719], [-6.671, 1.043, 12.666], [-8.819, 4.886, 12.74], [-0.314, 2.363, 12.694], [-4.582, 2.318, 12.714], [-8.761, 2.354, 12.726], [-6.049, 2.333, 14.683], [-12.416, 3.636, 14.716], [-6.034, 4.921, 14.663], [-12.432, 1.025, 14.702], [-1.789, 2.315, 14.698], [-8.153, 3.626, 14.702], [-1.791, 4.903, 14.705], [-8.162, 1.019, 14.713], [-10.29, 2.323, 14.741], [-3.908, 3.619, 14.711], [-10.295, 4.926, 14.76], [-3.917, 1.022, 14.727], [-3.265, 2.326, 16.744], [-9.649, 3.624, 16.76], [-3.267, 4.917, 16.746], [-9.66, 1.028, 16.763], [-11.784, 2.327, 16.75], [-5.399, 3.624, 16.716], [-11.784, 4.928, 16.76], [-5.402, 1.03, 16.716], [-7.544, 2.324, 16.715], [-1.156, 3.622, 16.747], [-7.535, 4.925, 16.713], [-1.151, 1.023, 16.747], [-0.515, 2.328, 18.779], [-6.904, 3.623, 18.714], [-0.525, 4.921, 18.794], [-6.901, 1.033, 18.713], [-9.033, 2.334, 18.77], [-2.634, 3.62, 18.797], [-9.031, 4.926, 18.764], [-2.638, 1.01, 18.775], [-4.755, 2.325, 18.769], [-11.153, 3.626, 18.778], [-4.773, 4.925, 18.75], [-11.157, 1.03, 18.836]]}}], "notes_on_the_results": {"known_limit": "This design's search didn't favour stoichiometric faces.", "notes": ["in cell 1 one or more of the contact's atoms have at least four N neighbours, as in their nitride, which the mixed layer's thickness can miss; the barrier is that of this reacted interface", "in cell 1 the two interfaces together hold much more N than the semiconductor's formula gives, as the search could add and remove atoms; a real contact with less N to draw on could have another barrier", "the chemical potentials given are in the middle of the range that the two crystals allow; the search could add or remove atoms at those, as if from a reservoir, and the interface energy includes what that gained; had the two crystals been their only source, with pure elements left over, the same cells would give about 2.1 J/m², or less if those elements reacted in turn"]}, "run_times": ["structure search with the learned potential PET-MAD, 3 runs (193 to 211 atoms): 1,010 to 1,354 s each on 16 vCPUs (AMD EPYC).", "r²SCAN relaxation in our DFT code, 3 runs (193 to 211 atoms): 485 to 1,154 s each on 16 vCPUs (AMD EPYC, Intel Xeon).", "r²SCAN single point in our DFT code (205 atoms): 1,108 s on 16 vCPUs (AMD EPYC).", "r²SCAN single point in our DFT code (211 atoms): 198 s on 60 vCPUs (AMD EPYC).", "r²SCAN single point in our DFT code (193 atoms): 295 s on 16 vCPUs (Intel Xeon)."]}